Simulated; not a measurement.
{"formula": "Cs2TlI3", "space_group": "Immm", "property": "spin–orbit splittings at the band edges", "method": {"name": "r²SCAN with spin–orbit coupling", "program": "dft", "known_error": "In our tests on 11 semiconductors with no atom heavier than tellurium, r²SCAN's split-off energies were typically 5% under the measured ones (in Carrier and Wei, arXiv:cond-mat/0403409), while its gaps are usually too narrow, and its spin splittings have had only one test against measurement (Sakano et al., arXiv:1205.3005)."}, "notes": ["The bands, and so the gap, were made self-consistent with spin–orbit coupling, with no atom moved.", "The crystal has an inversion, which with time reversal keeps every level twofold, so no band's spins are split.", "Coordinates of k are in the reciprocal axes of the conventional cell.", "The remaining notes are on the crystal's structure and ground state.", "Without spin–orbit coupling, the gap in r²SCAN+rVV10 of a halide of Tl or Pb is typically about 10% too narrow.", "With spin–orbit coupling a gap in r²SCAN+rVV10 is usually too narrow, so it needn't be nearer the real one than the gap without."], "structure": {"cell": {"a": 5.222, "b": 7.447, "c": 15.826}, "sites": [["Cs", "4i", 0, 0, 0.329], ["Tl", "2a", 0, 0, 0], ["I", "2d", 0.5, 0, 0.5], ["I", "4j", 0.5, 0, 0.1502]], "relaxed_in": "r²SCAN+rVV10", "starting_structure": "a calculated one from the Alexandria database"}, "values": {"r²SCAN_gap_without_the_coupling_eV": 3.75, "r²SCAN_gap_with_the_coupling_eV": 3.22, "valence_top_at": "near k = (0.33, 0.5, 0.5)", "conduction_bottom_at": "zone-boundary point k = (0, 0.5, 0.5)", "valence_spin_splitting_meV": 0, "valence_spin_splitting_coefficient_α_eV_Å": 0, "conduction_spin_splitting_meV": 0, "conduction_spin_splitting_coefficient_α_eV_Å": 0}, "ground_state": {"method": "r²SCAN+rVV10", "program": "dft", "energy_above_hull_meV_per_atom": 51, "magnetic_order": "none"}, "notes_on_the_results": {"notes": ["Without the coupling, the conduction edge at the zone-boundary point k = (0.5, 0.5, 0) has three levels within 1.39 eV. With it, the second pair of levels there lies 1.20 eV higher than the first, and the third 1.72 eV higher. The closest fit to one threefold level has a split-off energy of 918 meV. That doesn't count as a value, since levels so far apart may be unrelated, and fit by chance.", "Without the coupling, the valence edge isn't a threefold level that lies clear of the other bands, so it gets no split-off energy."]}, "run_times": {"this_property": ["r²SCAN single point, 2 runs (6 atoms): 5 s (36 k-points) and 7 s (135 k-points) on 4 vCPUs (AMD EPYC).", "r²SCAN single point with band energies, 2 runs (6 atoms, 36 k-points): 9 s (bands at 62 k-points) and 15 s (bands at 45 k-points) on 4 vCPUs (AMD EPYC).", "r²SCAN+SOC single point with band energies (6 atoms, 36 k-points, with a search for the band edges over many further k-points): 7 s on 16 vCPUs (AMD EPYC).", "Together these used 4.3 vCPU-minutes."]}}